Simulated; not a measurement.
{"formula": "CuInSn", "space_group": "C2/m", "property": "optical response and colour of a metal", "method": {"name": "r²SCAN", "program": "dft", "known_error": "In our tests on 21 metals, its reflectance near 633 nm missed the measured one by 4 percentage points in the median, but by 19 to 28 in copper, TiN and AuAl₂, and in an earlier test by 38 in VN."}, "notes": ["The spectrum is that of independent particles, without local fields or spin–orbit coupling. The free electrons' damping isn't calculated, but taken as 0.1 eV. The transitions between bands are smeared by 0.1 eV, and their lifetimes, which would smooth peaks and dips, are left out.", "A reflectance is a flat surface's at normal incidence, and the colour is that of its mirror reflection in daylight. They and ε are means over polarisations. The film is free-standing and has that mean ε, and the sunlight is AM1.5G. The sphere is far smaller than the wavelength, and a value for a range is a mean over photon energy.", "r²SCAN puts the filled d bands of Cu too high, so any transitions from them begin too low, in a true metal by some tenths of an eV.", "The lowest plasmon is taken as the first energy at which ε₁ rises through zero with an ε₂ under 2, or under 5 if that zero is sharp. The strongest peak of energy loss can lie far higher. Over 8 eV ε₁ often grazes zero, so the plasmon can be many eV wide, and another zero could have counted. Its energy hasn't been tested against measurement.", "The remaining notes are on the crystal's structure and ground state.", "r²SCAN puts grey tin, the reference for Sn, about 0.1 eV per atom too far below white tin, the metal (against the real difference in Mehl et al., arXiv:2010.07168). So a metal's formation energy can be about 0.1 eV too high for each Sn atom, as our fit to measured intermetallics also finds, with a wide scatter. That changes its energy above the hull only where elemental Sn is a competing phase."], "caution": "The crystal's structure or ground state is in some doubt; see the notes after the results.", "values": {"unscreened_plasma_energy_of_free_electrons_eV": 6.75, "least_unscreened_plasma_energy_over_polarisations_eV": 6.15, "polarisation_of_plasmon_and_onset": "in the direction in which the crystal conducts best", "lowest_plasmon_eV": 12.53, "interband_onset_eV": null, "reflectance_percent": {"450 nm": 78, "550 nm": 81, "633 nm": 82, "650 nm": 82}, "permittivity_at_633_nm": {"ε1": -32, "ε2": 24}, "interband_ε2": {"0.5 eV": 101, "0.75 eV": 115, "1 eV": 79, "1.25 eV": 60, "1.5 eV": 47, "2 eV": 22, "3 eV": 9.3, "5 eV": 3.7}, "plasmonic_quality_−ε1/ε2_at_633_nm": 1.3, "colour_CIELAB": {"L*": 92, "a*": 0, "b*": 2, "C*": 2}, "sunlight_absorbed_by_an_opaque_piece_percent": 19, "daylight_through_a_10_nm_film_percent": 15, "width_of_hyperbolic_range_eV": 0.0, "absorption_of_a_small_sphere_in_water_um2_per_um3": {"400 to 700 nm": 8.4, "700 to 1350 nm": 1.8}, "mean_interband_ε2_from_800_to_2500_nm": 81}, "structure": {"cell": {"a": 12.435, "b": 4.126, "c": 5.101, "beta": 104.15}, "sites": [["Cu", "4i", 0.2278, 0, 0.3516], ["In", "4i", 0.4314, 0, 0.7143], ["Sn", "4i", 0.1544, 0, 0.8187]], "relaxed_in": "r²SCAN", "starting_structure": "a calculated one from the Alexandria database"}, "ground_state": {"method": "r²SCAN", "program": "dft", "energy_above_hull_meV_per_atom": 87, "magnetic_order": "none"}, "notes_on_the_results": {"notes": ["The free electrons' plasma energy is 6.75 eV (7.2 along b, 6.9 nearly perpendicular to the ab plane and 6.2 at 7° from a). The plasmon is given for light polarised in the direction in which the crystal conducts best. With the transitions between bands, the lowest plasmon lies at 12.53 eV, where that polarisation's ε₁ rises through zero and ε₂, with the free electrons' part, is 0.41.", "Up to 8 eV, the mean ε₂ of the transitions between bands has a local peak of 120 at 0.7 eV. For light polarised in the direction in which the crystal conducts best, the ε₂ of the transitions between bands is already over 1 at 0.3 eV, the lowest energy that is looked at, so no onset is given. A clear window, in which it stays under 1 just above the plasmon, is looked for only where the plasmon lies under 5 eV.", "At 633 nm, depending on the polarisation, the reflectance runs from 81 to 85%, a contrast of 4 points.", "The absorption of a small sphere of it in water has no strong, clear peak between 0.5 and 5 eV, but rises to 102 μm² per μm³ by 5 eV. The sphere's plasmon needs ε₁ near −3.5 and a small ε₂.", "The remaining notes are on the crystal's structure and ground state.", "Another structure of this formula, one from Alexandria in space group F-43m, lies 61 meV per atom below the crystal."]}, "run_times": {"this_property": ["r²SCAN single point with independent-particle optics (6 atoms, 450 k-points, 85 bands, k·p interpolation between the k-points): 3.0 min on 4 vCPUs (Intel Xeon)."]}}